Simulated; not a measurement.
{"formula": "V2Si4O11", "space_group": "P-1", "property": "magnetic ground state among collinear orders", "method": {"name": "r²SCAN+U (U = 1 eV on V)", "program": "dft", "known_error": "On oxides and halides with a U in our tests, it told rightly whether a magnet has a net moment or is an antiferromagnet in 158 of 184, missed measured ordered moments by 0.3 μB on average, and gave an order to 10 of 11 that really have none. Its competing phases and elements may have used one too. Put on one zero, their energies agreed within 0.13 meV per atom in nine of ten, but about one magnetic run in fifty ended in another state."}, "notes": ["The moments are spins alone, and a site's is that within a sphere whose radius is about 0.4 of its atom's shortest bond.", "A label such as V1 counts that element's sites, in the structure's order.", "In our tests on oxides, the gap in r²SCAN with a U missed measured ones by 0.5 eV on average, and was about as often too wide as too narrow."], "caution": "Some of these results are doubtful; see the notes after them.", "structure": {"cell": {"a": 6.898, "b": 7.203, "c": 8.527, "alpha": 100.02, "beta": 102.67, "gamma": 102.69}, "sites": [["V", "2i", 0.136, 0.3758, 0.1141], ["V", "2i", 0.3656, 0.6223, 0.8873], ["Si", "2i", 0.01, 0.2116, 0.7246], ["Si", "2i", 0.2789, 0.6205, 0.4801], ["Si", "2i", 0.2723, 0.9832, 0.1073], ["Si", "2i", 0.4494, 0.2242, 0.7124], ["O", "2i", 0.073, 0.4147, 0.8741], ["O", "2i", 0.1398, 0.7713, 0.4405], ["O", "2i", 0.0883, 0.9652, 0.1978], ["O", "2i", 0.1959, 0.7972, 0.9474], ["O", "2i", 0.1736, 0.4215, 0.3369], ["O", "2i", 0.2071, 0.1626, 0.6811], ["O", "2i", 0.3003, 0.5878, 0.662], ["O", "2i", 0.3222, 0.2017, 0.0734], ["O", "2i", 0.4406, 0.581, 0.1299], ["O", "2i", 0.4999, 0.728, 0.453], ["O", "2i", 0.4732, 0.9565, 0.2311]], "relaxed_in": "r²SCAN+U (U = 1 eV on V)", "starting_structure": "a calculated one from the Alexandria database"}, "values": {"magnetic_order": "antiferromagnetic", "kind_of_order_is_decided_in_this_method": false, "net_moment_μB_per_formula_unit": 0.0, "site_moments_μB": {"V1": [1.46, -1.46], "V2": [1.46, -1.46]}, "list_of_orders": [{"order": "spins opposed in none of the V1–V2 pairs at 3.29 Å, all of the V1–V1 pairs at 5.17 Å and all of the V1–V2 pairs at 6.26 Å", "energy_meV_per_magnetic_atom": -0.1}, {"order": "spins opposed in none of the V1–V2 pairs at 3.29 Å, all of the V1–V1 pairs at 5.17 Å and none of the V1–V2 pairs at 6.26 Å", "energy_meV_per_magnetic_atom": -0.1}, {"order": "the ground state's order (spins opposed in all of the V1–V2 pairs at 3.29 Å, all of the V1–V1 pairs at 5.17 Å and all of the V1–V2 pairs at 6.26 Å)", "energy_meV_per_magnetic_atom": 0.0}, {"order": "parallel spins", "energy_meV_per_magnetic_atom": 0}]}, "ground_state": {"method": "r²SCAN+U", "program": "dft", "energy_above_hull_meV_per_atom": 89}, "notes_on_the_results": {"notes": ["By their coarse meshes of k-points, the list's energies can be several meV off.", "The lowest orders that were compared lie within 1 meV per magnetic atom of each other, so in this method the crystal would order only below about 10 K, if at all, unless other pairs of spins couple more strongly.", "The magnetic order is undecided, since the lowest states are too close to rank with confidence. One of them has a net moment of 4.0 μB per formula unit, and the values are for another. Spins are opposed in all of the V1–V2 pairs at 3.27 Å and in all of the V2–V2 pairs at 3.36 Å. The spins form alternating (0 1 −1) layers, 2.8 to 3.1 Å apart.", "This is the lowest state found from 35 collinear starts. The list's distances and energies, per V, are from rougher runs with fewer k-points, on the structure relaxed from parallel spins. With the two compared states relaxed and with the full k-points, this state lies 0.4 meV per V below parallel spins. The order that is lowest in the list has no final run to set against this one, so the pattern of the opposed spins is in doubt. The gap depends on the order: in r²SCAN+U and on the same k-points, another state, with a net moment of 4.0 μB per formula unit, has a gap that is 0.16 eV narrower. The list leaves out further states, from 0.0 up.", "The electrons with a U may settle in several states, and this is the lowest that a search found in this cell."]}}